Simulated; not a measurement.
{"formula": "Al2S2IBr", "space_group": "Cm", "property": "Bader charges", "method": {"name": "r²SCAN+rVV10, with Bader's analysis of the density", "program": "our DFT code", "known_error": "In our tests on over 100 crystals, our DFT code's and VASP's mean charges of an element differed by 0.01 e in the median, and by about 0.3 e at most, in perchlorates, where our DFT code's match a calculation with all the electrons."}, "notes": ["A Bader charge is not an oxidation state: in a salt it's usually smaller, and in an alloy it also counts how the atoms share the space.", "Our own script averages the atoms' charges, and gives any maximum of the density on a bond between two like atoms of a non-metal or metalloid to those atoms.", "The values leave out spin–orbit coupling.", "The remaining notes are on the crystal's structure and ground state.", "The gap in r²SCAN+rVV10 is typically 20 to 30% too narrow, by our tests."], "values": {"mean_charges_e": {"Al": 2.32, "S": -1.57, "I": -0.71, "Br": -0.79}, "mean_basin_volumes_Å3": {"Al": 5.6, "S": 34.3, "I": 47.9, "Br": 41.6}}, "structure": {"cell": {"a": 14.27, "b": 3.761, "c": 6.837, "beta": 112.67}, "sites": [["Al", "2a", 0, 0, 0], ["Al", "2a", 0.3523, 0, 0.0949], ["S", "2a", 0.5274, 0, 0.21], ["S", "2a", 0.824, 0, 0.8848], ["I", "2a", 0.2831, 0, 0.3744], ["Br", "2a", 0.0667, 0, 0.7498]], "relaxed_in": "r²SCAN+rVV10", "starting_structure": "a calculated one from the Open Quantum Materials Database"}, "ground_state": {"method": "r²SCAN+rVV10", "program": "our DFT code", "energy_above_hull_meV_per_atom": 35, "magnetic_order": "none"}, "run_times": {"this_property": ["Our DFT code, r²SCAN+rVV10 single point with Bader charges (6 atoms, 240 k-points): 30 s on 4 vCPUs (Intel Xeon)."]}}